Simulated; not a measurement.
{"formula": "Ti2AsTe6", "space_group": "C2/m", "property": "relaxed structure and formation energy", "method": {"name": "r²SCAN+rVV10", "program": "dft", "known_error": "On layered crystals in our tests, it missed measured formation enthalpies by 0.08 eV per atom and volumes by 1.9% on average. Its competing phases and elements may have used any of our builds. Put on one zero, their energies agreed within 0.13 meV per atom in nine of ten, but about one magnetic run in fifty ended in another state."}, "notes": ["A learned potential took the relaxation's first steps, and DFT finished it. No distortion of lower symmetry was looked for, except any that an order of spins or orbitals brings, so the crystal may be unstable against one.", "The values with spin–orbit coupling rest on a further run, with no atom moved. All the others leave it out.", "The hull is built from a list of measured and predicted phases of these elements, in the same method. Most of those were relaxed by a learned potential and then loosely by DFT, which in a few left the potential's cell as it was.", "In our tests the cohesive energies of 22 transition metals missed by 0.4 eV per atom on average, and a compound carries its elements' errors in proportion.", "The states at the Fermi level are averaged over about 0.1 eV.", "A label such as Te1 counts that element's sites, in the structure's order.", "The formation energy is relative to ω-Ti (lower in r²SCAN+rVV10 than its usual form), grey As and trigonal Te.", "Our list of phases has no other structure of this formula, so none was compared."], "structure": {"cell": {"a": 17.802, "b": 3.765, "c": 7.989, "beta": 105.05}, "sites": [["Ti", "4i", 0.329, 0, 0.6505], ["As", "2a", 0, 0, 0], ["Te", "4i", 0.1657, 0, 0.094], ["Te", "4i", 0.1695, 0, 0.6029], ["Te", "4i", 0.4894, 0, 0.7283]], "relaxed_in": "r²SCAN+rVV10", "before_relaxation": {"source": "a calculated one from the Alexandria database", "space_group": "C2/m", "cell": {"a": 18.377, "b": 3.802, "c": 8.222, "beta": 108.23}, "sites": [["Ti", "4i", 0.3286, 0, 0.6503], ["As", "2a", 0, 0, 0], ["Te", "4i", 0.1646, 0, 0.1001], ["Te", "4i", 0.1715, 0, 0.5984], ["Te", "4i", 0.4858, 0, 0.7309]]}}, "values": {"formation_energy_eV_per_atom": -0.509, "energy_above_hull_meV_per_atom": 47, "cohesive_energy_eV_per_atom": 3.61, "band_gap_eV": 0.0, "states_at_fermi_level_per_eV_per_atom": 0.35, "unenhanced_sommerfeld_coefficient_mJ_per_K2_per_mol_of_atoms": 0.82, "density_g_per_cm3": 6.01, "volume_Å3_per_atom": 28.73, "magnetic_order": "none", "formation_energy_with_spin_orbit_eV_per_atom": -0.511, "band_gap_with_spin_orbit_eV": 0.0, "states_at_fermi_level_with_spin_orbit_per_eV_per_atom": 0.33, "dimensions_of_bonding": 2, "is_polar": false, "nearest_neighbours_Å": {"Ti–Te": 2.76, "As–Te": 2.84}, "neighbours": {"Ti": "6 Te (4 at 2.76 and 2 at 2.77 Å) [TiTe₆ octahedron, angles 86 to 96°]", "As": "6 Te (4 at 2.84 and 2 at 2.85 Å)", "Te1": "2 Ti at 2.76 Å and 1 As at 2.85 Å", "Te2": "3 Ti (1 at 2.76 and 2 at 2.77 Å)", "Te3": "1 Ti at 2.76 Å and 2 As at 2.84 Å"}, "shortest_distances_of_other_pairs_Å": {"Ti–Ti": 3.7}, "lowest_mixture_of_other_formulas": [{"formula": "TiTe2", "space_group": "P-3m1", "share_of_atoms": 0.667, "formation_energy_eV_per_atom": -0.83, "structure_is_from": "the Materials Project"}, {"formula": "As2Te3", "space_group": "C2/m", "share_of_atoms": 0.278, "formation_energy_eV_per_atom": -0.007, "structure_is_from": "the Materials Project"}, {"formula": "Te", "share_of_atoms": 0.056}], "energy_above_that_mixture_meV_per_atom": 47}, "notes_on_the_results": {"notes": ["The strongest bonds, judged by their lengths, form layers, and the shortest contact between those is Te–Te at 3.76 Å.", "No lower state came from starting with parallel or opposed spins."]}, "run_times": {"relaxation_and_ground_state": ["The learned potential PET-MAD, first guess at the structure, which DFT may not use (9 atoms): 11 s on 4 vCPUs (AMD EPYC).", "r²SCAN+rVV10 single point, 6 runs (9 atoms): from 14 s (135 k-points, light settings) to 18 s (36 k-points, spin-polarised) on 4 vCPUs (AMD EPYC), summing to 99 s.", "r²SCAN+rVV10 single point, 8 runs (spin-polarised, light settings): from 8 s (9 atoms, 135 k-points) to 18 s (18 atoms, 81 k-points) on 16 vCPUs (AMD EPYC), summing to 1.7 min.", "r²SCAN+rVV10 relaxation, 2 runs (9 atoms): 18 s (160 k-points, 8 steps) and 23 s (405 k-points, 5 steps) on 16 vCPUs (AMD EPYC).", "r²SCAN+rVV10 single point with band energies (9 atoms, 192 k-points, bands at 282 k-points): 14 s on 16 vCPUs (AMD EPYC).", "r²SCAN+rVV10 single point with density of states (9 atoms, 80 k-points, 640-point k-mesh for the density of states): 13 s on 16 vCPUs (AMD EPYC).", "r²SCAN+rVV10+SOC single point with density of states (9 atoms, 80 k-points, 640-point k-mesh for the density of states): 48 s on 16 vCPUs (AMD EPYC).", "Together these used 65 vCPU-minutes."]}}